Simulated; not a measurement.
{"formula": "Ba2CaMg16", "space_group": "R3m", "property": "plasma frequency and Fermi velocity", "method": {"name": "r²SCAN", "program": "The DFT code and BoltzTraP2 26.3.1", "known_error": "In our tests on 28 metals, its plasma frequencies missed the measured ones by 13% in the median and were mostly too high, most of all in the magnets Fe and FeSn, at 1.7 and 2.6 times the measured."}, "notes": ["BoltzTraP2 interpolated the bands from 2353 irreducible k-points. The sums over the Fermi surface are at 300 K, without spin–orbit coupling. The plasma frequency is Drude's, unscreened. All electrons are taken to have one mean free path λ, which isn't calculated. Correlations that make electrons heavier are left out."], "structure": {"cell": {"a": 10.772, "c": 15.602}, "sites": [["Ba", "3a", 0, 0, 0], ["Ba", "3a", 0, 0, 0.3159], ["Ca", "3a", 0, 0, 0.5665], ["Mg", "3a", 0, 0, 0.7713], ["Mg", "9b", 0.1644, 0.8356, 0.1443], ["Mg", "9b", 0.1668, 0.8332, 0.8355], ["Mg", "9b", 0.1699, 0.8301, 0.4906], ["Mg", "18c", 0.0005, 0.2986, 0.6579]], "relaxed_in": "r²SCAN", "starting_structure": "a calculated one from the Alexandria database"}, "values": {"plasma_frequency_eV": 3.24, "rms_fermi_velocity_1e5_m_per_s": 4.57, "resistivity_times_mean_free_path_1e-16_ohm_m2": 22.9, "lowest_plasma_frequency_eV": 3.05, "highest_plasma_frequency_eV": 3.6, "resistivity_times_mean_free_path_along_best_axis_1e-16_ohm_m2": 19.1, "resistivity_times_mean_free_path_along_worst_axis_1e-16_ohm_m2": 25.5}, "ground_state": {"method": "r²SCAN", "program": "dft", "energy_above_hull_meV_per_atom": 14, "magnetic_order": "none"}, "notes_on_the_results": {"notes": ["The plasma frequency is 3.05 eV in the ab plane and 3.60 along c, with a root mean square of 3.24. On their own k-mesh, these sums have 0.53 states per eV and atom at the Fermi level.", "The resistivity times λ is 25.5 × 10⁻¹⁶ Ω m² in the ab plane and 19.1 along c, with a harmonic mean of 22.9."]}, "run_times": {"this_property": ["r²SCAN single point with band energies, 12 runs (19 atoms, 108 k-points): from 17 s (bands at 26 k-points) to 2.8 min (bands at 1,176 k-points) on 16 vCPUs (AMD EPYC), summing to 16 min.", "BoltzTraP2, band interpolation and Boltzmann transport, 6 runs (19 atoms): from 3 s (9 bands, 26 irreducible k-points) to 43 s (10 bands, 2,353 irreducible k-points) on 4 vCPUs (AMD EPYC), summing to 67 s.", "Together these used 4.2 vCPU-hours."]}}